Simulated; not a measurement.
{"formula": "Na3LaAc2Te6", "space_group": "C2/m", "property": "Bader charges", "method": {"name": "r²SCAN+rVV10, with Bader's analysis of the density", "program": "our DFT code", "known_error": "In our tests on over 100 crystals, our DFT code's and VASP's mean charges of an element differed by 0.01 e in the median, and by about 0.3 e at most, in perchlorates, where our DFT code's match a calculation with all the electrons."}, "notes": ["Sites are numbered by element in the order of the structure's list, and are given only where an element's atoms differ by 0.05 e or more.", "A Bader charge is not an oxidation state: in a salt it's usually smaller, and in an alloy it also counts how the atoms share the space.", "Our own script averages the atoms' charges, and gives any maximum of the density on a bond between two like atoms of a non-metal or metalloid to those atoms.", "The values leave out spin–orbit coupling.", "The remaining notes are on the crystal's structure and ground state.", "The gap in r²SCAN+rVV10 is typically 20 to 30% too narrow, by our tests.", "With spin–orbit coupling a gap in r²SCAN+rVV10 is usually too narrow, so it needn't be nearer the real one than the gap without."], "structure": {"cell": {"a": 20.124, "b": 4.707, "c": 9.2, "beta": 101.36}, "sites": [["Na", "2a", 0, 0, 0], ["Na", "4i", 0.3331, 0, 0.6661], ["La", "2c", 0, 0, 0.5], ["Ac", "4i", 0.3342, 0, 0.1686], ["Te", "4i", 0.1644, 0, 0.5776], ["Te", "4i", 0.1656, 0, 0.0861], ["Te", "4i", 0.4984, 0, 0.7428]], "relaxed_in": "r²SCAN+rVV10", "starting_structure": "a calculated one from the Alexandria database"}, "values": {"mean_charges_e": {"Na": 0.86, "La": 1.76, "Ac": 1.91, "Te": -1.36}, "charges_of_unlike_sites_e": {"Te1": -1.36, "Te2": -1.39, "Te3": -1.33}, "mean_basin_volumes_Å3": {"Na": 10.5, "La": 23.9, "Ac": 27.2, "Te": 52.9}}, "ground_state": {"method": "r²SCAN+rVV10", "program": "our DFT code", "energy_above_hull_meV_per_atom": 2, "magnetic_order": "none"}, "run_times": {"this_property": ["Our DFT code, r²SCAN+rVV10 single point with Bader charges (12 atoms, 96 k-points): 30 s on 16 vCPUs (Intel Xeon)."]}}